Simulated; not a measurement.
{"material": "amorphous SiO₂/largely crystalline HfO₂ with an oxide layer of 50% Ho and 50% W", "family": "dipole layers between amorphous silica and largely crystalline hafnia", "design": {"dopant": "W", "codopant": "Ho", "share": 50}, "added_cations_1e14_per_cm2": {"Ho": 3.63, "W": 3.63}, "method": "Learned potentials made this structure. NEP89 quenched the two films, and PET-MAD relaxed them, and then, with every mass set to 25 u, melted the middle of the stack at 5000 K, held it at 3200 K for 4.5 ps, cooled it to 1400 K in 9 ps and then to 100 K, and relaxed it. r²SCAN in our DFT code at 500 eV (PAW, Γ point, dipole correction) then relaxed it for up to 12 steps, towards 0.12 eV/Å. Atoms tagged 0 stayed where the potentials put them, and those tagged 2 moved as one body. The undoped stacks' and crystalline oxides' values were calculated beforehand in our DFT code, with the same PAW files. A threshold shift is the vacuum step of a blank, which is the same stack with a layer of HfO₂, less this stack's. The learned potential is poor for open 4f shells, so it melted Y in place of Ho, and only the DFT relaxation tells the two apart. There Ho is trivalent, with its 4f electrons held in the core, so their levels are left out of the gap.", "check_against_measurements": "This method missed its check: for six elements, differences between mean shifts were 0.32 V off, where 0.25 was allowed and predicting no change gives 0.44. That supports a large change's direction, and not its size. The other quantities are unchecked. No measured shift was compared for Ho. No measured shift was compared for W.", "limits": "There is no silicon channel, gate metal or fixed charge, and the layer was put at the interface by hand. The potentials have no explicit long-range electrostatics. PET-MAD's energies favour large dipoles more than r²SCAN's do, so it probably exaggerates differences between layers. The slab's free faces can set its gap. The melt's height is fixed by an assumed volume for each oxide, which the added thickness mostly repeats.", "note": "This is one small glass. Its step scatters from glass to glass by 0.6 to 1.2 V, depending on the layer, so only the mean of many is a prediction. A state's shares are as our DFT code divides it among the atoms, and another division would give other shares.", "caution": "Some of these results are doubtful; see the notes after them.", "zero_of_the_shifts": "The blank only adds HfO₂ to HfO₂, which should shift nothing, yet its vacuum step lies 0.26 ± 0.05 V from that of the stack with no layer, for an unknown cause. So the zero of these shifts is unsure by about that much, and those from the blank were mostly more negative than the measured ones. This layer's mean shift is negative from the blank and positive from the stack with no layer, so the calculation doesn't show which way it moves a threshold.", "threshold_shift_of_all_cells_V": {"mean": -0.226, "standard_error": 0.082, "cells": 126, "mean_from_the_stack_with_no_layer": 0.037}, "r2SCAN": {"vacuum_step_hafnia_less_silica_eV": -1.514, "slab_gap_eV": 2.616, "highest_filled_state_shares": {"O": 0.94, "Si": 0.0, "Hf": 0.04, "W": 0.0, "Ho": 0.02}, "lowest_empty_state_shares": {"O": 0.4, "Si": 0.01, "Hf": 0.01, "W": 0.57, "Ho": 0.02}, "threshold_shift_V": -0.413, "largest_force_left_eV_per_angstrom": 0.099, "dopants": {"Ho": {"effective_coordination_number": 5.16, "oxygen_bond_angstrom": 2.231, "share_of_its_oxygens_on_Si": 0.35, "share_of_its_oxygens_on_Hf": 0.3}, "W": {"effective_coordination_number": 4.21, "oxygen_bond_angstrom": 1.805, "share_of_its_oxygens_on_Si": 0.18, "share_of_its_oxygens_on_Hf": 0.29}}, "Si_O_Si_bridges": 44, "oxygens_on_one_Si": 8, "O_O_bonds": 0}, "structure_from_the_learned_potentials": {"cell_angstrom": [10.5, 10.5, 30.0], "elements": "O O O O Si O O Si Si Si O O Si O O O O Si Si O O O O O Si Si O Si O O O O O Si Si Si O Si Si Si Si O O O O O O Si O O O O O O O O O O Si Si Si O O Si O O Si O O O Si O O O O O Hf O O Hf O O O O Hf O O O O O O O Hf O Hf O Hf O O Hf O O Hf Hf Hf Hf O Hf Hf O O Hf O O Hf O O O O O O Hf Hf O Hf O O O O O Hf Hf Hf O O Hf O Hf O O Hf O O O W W O Ho O Ho O Ho O O O O O O O O W O O O Ho O O O O W", "tags": "10110100000110001001000101100101011111111000110110010101111011101001000121111222212212211111221112221112111221121212212121112112121222221221122211111111111111111111111111", "positions_angstrom": [[1.675, 6.6, 10.831], [8.428, 9.501, 7.42], [1.219, 2.584, 9.618], [0.11, 7.248, 13.452], [6.46, 1.243, 5.943], [8.892, 8.852, 12.07], [7.334, 5.438, 5.66], [0.918, 10.482, 6.457], [5.293, 10.36, 8.188], [8.407, 6.592, 6.118], [3.147, 2.494, 6.026], [8.232, 5.034, 13.451], [7.708, 9.321, 11.063], [2.041, 4.934, 5.996], [6.105, 4.55, 7.91], [6.341, 0.931, 7.536], [5.063, 10.345, 9.77], [0.314, 2.493, 8.27], [7.405, 8.448, 8.115], [10.227, 0.055, 9.71], [0.814, 1.424, 7.18], [8.409, 8.034, 5.288], [5.873, 8.886, 7.726], [4.969, 5.414, 9.925], [0.693, 5.272, 6.864], [5.11, 10.308, 11.387], [5.633, 1.229, 11.911], [3.574, 0.929, 6.071], [9.287, 2.164, 8.663], [5.22, 2.858, 9.881], [3.861, 0.274, 7.547], [3.635, 10.071, 12.062], [2.281, 0.068, 5.559], [0.707, 9.396, 9.235], [2.894, 7.001, 11.772], [10.142, 8.825, 13.145], [6.313, 6.261, 12.176], [0.539, 6.484, 9.604], [9.119, 1.185, 9.97], [6.689, 4.972, 13.154], [2.092, 10.253, 11.608], [7.872, 6.982, 7.611], [10.147, 10.115, 5.509], [5.003, 0.852, 5.273], [6.284, 9.277, 11.845], [0.0, 8.008, 9.577], [0.218, 3.897, 7.529], [5.2, 2.727, 11.536], [0.928, 9.469, 12.379], [9.927, 5.966, 6.093], [1.153, 6.205, 8.092], [4.194, 7.634, 11.001], [7.592, 0.254, 5.283], [2.065, 9.718, 10.072], [3.555, 4.084, 8.037], [6.291, 3.69, 12.252], [3.719, 5.66, 12.248], [3.748, 3.045, 12.051], [0.745, 2.451, 11.165], [6.264, 4.364, 6.278], [4.982, 6.203, 11.296], [7.835, 0.364, 10.461], [9.964, 5.507, 10.241], [4.898, 4.13, 8.95], [9.664, 2.074, 11.219], [6.743, 2.852, 5.828], [3.355, 4.049, 6.411], [0.92, 3.683, 12.162], [0.94, 9.397, 7.661], [4.732, 4.597, 5.723], [8.635, 9.6, 5.81], [7.589, 8.41, 9.729], [4.547, 9.579, 22.911], [8.341, 2.577, 19.12], [0.293, 9.588, 18.921], [5.896, 7.656, 20.385], [9.698, 4.328, 19.269], [7.316, 0.832, 24.671], [2.018, 9.577, 22.705], [0.776, 2.579, 24.294], [7.315, 7.835, 24.683], [3.544, 6.396, 15.352], [7.315, 4.328, 24.677], [4.872, 4.333, 24.72], [4.37, 0.859, 19.378], [4.872, 7.827, 24.722], [4.551, 2.581, 22.906], [8.409, 7.879, 21.0], [5.849, 0.793, 20.846], [8.415, 4.327, 21.048], [0.363, 6.095, 18.999], [5.586, 9.641, 18.889], [6.021, 2.58, 24.3], [9.794, 9.578, 22.914], [4.298, 4.178, 19.292], [3.039, 9.592, 19.07], [6.997, 2.587, 20.563], [4.874, 0.832, 24.722], [7.267, 6.088, 22.722], [6.019, 9.579, 24.303], [8.161, 9.734, 19.014], [3.162, 7.855, 21.033], [9.621, 0.868, 19.357], [0.77, 6.08, 24.296], [1.698, 2.572, 20.606], [1.677, 9.575, 20.587], [8.371, 0.818, 21.047], [3.432, 7.829, 23.191], [6.015, 6.08, 24.303], [9.138, 8.192, 17.286], [9.057, 2.59, 14.9], [8.68, 7.831, 23.204], [3.171, 4.305, 21.038], [7.265, 9.581, 22.718], [7.18, 6.08, 20.664], [4.55, 6.081, 22.903], [10.128, 4.333, 24.724], [0.641, 4.359, 20.782], [2.069, 7.833, 24.669], [4.155, 1.036, 17.28], [9.796, 6.083, 22.91], [1.776, 6.093, 20.556], [6.962, 9.604, 20.582], [0.574, 0.797, 20.831], [3.436, 4.331, 23.188], [3.833, 1.456, 14.518], [3.126, 0.832, 21.034], [2.022, 2.582, 22.705], [5.552, 2.53, 19.107], [2.069, 4.326, 24.662], [4.24, 7.966, 19.246], [3.437, 0.83, 23.188], [8.683, 4.332, 23.203], [10.129, 0.831, 24.723], [9.798, 2.583, 22.91], [0.774, 9.577, 24.295], [0.64, 7.832, 20.759], [8.686, 0.831, 23.2], [2.069, 0.827, 24.659], [3.047, 2.594, 19.105], [9.642, 7.752, 19.214], [2.019, 6.086, 22.709], [10.126, 7.828, 24.727], [7.271, 2.585, 22.716], [4.024, 0.195, 15.744], [1.873, 6.746, 14.629], [8.306, 6.057, 19.048], [2.46, 3.039, 13.639], [2.532, 9.718, 15.816], [6.976, 8.779, 17.15], [3.327, 6.071, 19.118], [10.005, 5.351, 12.398], [9.786, 4.088, 17.163], [0.333, 2.553, 19.064], [5.88, 4.55, 20.497], [1.685, 1.317, 11.89], [5.573, 9.773, 15.638], [9.879, 9.538, 14.539], [6.917, 6.79, 16.03], [4.944, 7.491, 17.34], [10.098, 2.567, 16.247], [5.705, 5.068, 14.51], [1.088, 7.378, 16.043], [9.774, 0.95, 17.134], [0.241, 9.445, 16.492], [5.161, 4.795, 17.349], [1.389, 5.085, 14.277], [1.245, 2.488, 15.555], [2.594, 7.733, 13.204], [5.319, 6.045, 16.105]]}, "structure_after_r2SCAN": {"cell_angstrom": [10.5, 10.5, 30.0], "elements": "O O O O Si O O Si Si Si O O Si O O O O Si Si O O O O O Si Si O Si O O O O O Si Si Si O Si Si Si Si O O O O O O Si O O O O O O O O O O Si Si Si O O Si O O Si O O O Si O O O O O Hf O O Hf O O O O Hf O O O O O O O Hf O Hf O Hf O O Hf O O Hf Hf Hf Hf O Hf Hf O O Hf O O Hf O O O O O O Hf Hf O Hf O O O O O Hf Hf Hf O O Hf O Hf O O Hf O O O W W O Ho O Ho O Ho O O O O O O O O W O O O Ho O O O O W", "tags": "10110100000110001001000101100101011111111000110110010101111011101001000121111222212212211111221112221112111221121212212121112112121222221221122211111111111111111111111111", "positions_angstrom": [[1.66, 6.633, 10.825], [8.428, 9.501, 7.42], [1.221, 2.623, 9.606], [0.132, 7.405, 13.42], [6.46, 1.243, 5.943], [8.881, 8.869, 12.013], [7.334, 5.438, 5.66], [0.918, 10.482, 6.457], [5.293, 10.36, 8.188], [8.407, 6.592, 6.118], [3.147, 2.494, 6.026], [8.291, 5.2, 13.349], [7.682, 9.357, 11.04], [2.041, 4.934, 5.996], [6.105, 4.55, 7.91], [6.341, 0.931, 7.536], [5.072, 10.388, 9.77], [0.314, 2.493, 8.27], [7.405, 8.448, 8.115], [10.225, 0.062, 9.698], [0.814, 1.424, 7.18], [8.409, 8.034, 5.288], [5.873, 8.886, 7.726], [4.908, 5.412, 9.915], [0.693, 5.272, 6.864], [5.115, 10.372, 11.384], [5.626, 1.29, 11.928], [3.574, 0.929, 6.071], [9.287, 2.164, 8.663], [5.266, 2.854, 9.853], [3.861, 0.274, 7.547], [3.64, 10.129, 12.051], [2.281, 0.068, 5.559], [0.705, 9.407, 9.235], [2.898, 7.118, 11.701], [10.105, 8.96, 13.094], [6.331, 6.32, 12.055], [0.532, 6.5, 9.586], [9.127, 1.195, 9.971], [6.759, 5.05, 13.029], [2.1, 10.34, 11.596], [7.872, 6.982, 7.611], [10.147, 10.115, 5.509], [5.003, 0.852, 5.273], [6.274, 9.33, 11.848], [-0.009, 8.021, 9.572], [0.218, 3.897, 7.529], [5.266, 2.794, 11.507], [0.879, 9.659, 12.375], [9.927, 5.966, 6.093], [1.153, 6.205, 8.092], [4.192, 7.69, 10.881], [7.592, 0.254, 5.283], [2.059, 9.723, 10.087], [3.555, 4.084, 8.037], [6.422, 3.73, 12.159], [3.718, 5.805, 12.25], [3.841, 3.238, 12.005], [0.754, 2.502, 11.153], [6.264, 4.364, 6.278], [4.967, 6.265, 11.236], [7.827, 0.394, 10.445], [9.97, 5.522, 10.235], [4.898, 4.13, 8.95], [9.698, 2.059, 11.227], [6.743, 2.852, 5.828], [3.355, 4.049, 6.411], [0.919, 3.759, 12.121], [0.94, 9.397, 7.661], [4.732, 4.597, 5.723], [8.635, 9.6, 5.81], [7.566, 8.424, 9.726], [4.401, 9.728, 22.638], [8.215, 2.712, 18.85], [0.188, 9.732, 18.682], [5.771, 7.802, 20.135], [9.572, 4.474, 18.993], [7.17, 0.981, 24.398], [1.872, 9.726, 22.432], [0.63, 2.728, 24.02], [7.169, 7.984, 24.409], [3.59, 6.585, 15.174], [7.169, 4.477, 24.404], [4.726, 4.482, 24.446], [4.254, 1.004, 19.119], [4.726, 7.976, 24.449], [4.405, 2.73, 22.633], [8.279, 8.02, 20.738], [5.722, 0.94, 20.587], [8.284, 4.475, 20.771], [0.253, 6.23, 18.725], [5.477, 9.794, 18.635], [5.875, 2.728, 24.026], [9.648, 9.727, 22.641], [4.187, 4.326, 19.017], [2.921, 9.726, 18.792], [6.87, 2.738, 20.289], [4.728, 0.98, 24.449], [7.121, 6.237, 22.449], [5.873, 9.728, 24.03], [8.052, 9.866, 18.754], [3.036, 8.002, 20.759], [9.5, 1.009, 19.104], [0.624, 6.228, 24.022], [1.576, 2.72, 20.326], [1.564, 9.718, 20.317], [8.239, 0.964, 20.777], [3.287, 7.978, 22.918], [5.869, 6.229, 24.03], [9.071, 8.343, 17.045], [8.904, 2.658, 14.672], [8.534, 7.98, 22.931], [3.041, 4.457, 20.76], [7.119, 9.73, 22.445], [7.049, 6.227, 20.4], [4.404, 6.23, 22.63], [9.982, 4.482, 24.451], [0.512, 4.503, 20.505], [1.923, 7.981, 24.396], [4.025, 1.137, 17.032], [9.65, 6.232, 22.637], [1.664, 6.232, 20.274], [6.836, 9.75, 20.312], [0.449, 0.945, 20.569], [3.29, 4.479, 22.914], [3.784, 1.606, 14.314], [2.993, 0.976, 20.759], [1.876, 2.731, 22.432], [5.427, 2.669, 18.847], [1.923, 4.475, 24.389], [4.139, 8.115, 18.976], [3.292, 0.978, 22.915], [8.538, 4.48, 22.929], [9.983, 0.98, 24.449], [9.652, 2.732, 22.637], [0.628, 9.726, 24.022], [0.519, 7.968, 20.494], [8.54, 0.98, 22.926], [1.923, 0.976, 24.386], [2.927, 2.75, 18.824], [9.526, 7.881, 18.968], [1.874, 6.235, 22.436], [9.981, 7.976, 24.453], [7.125, 2.734, 22.443], [3.946, 0.301, 15.494], [1.871, 6.934, 14.525], [8.184, 6.209, 18.782], [2.504, 3.254, 13.548], [2.448, 9.827, 15.508], [6.902, 8.936, 16.894], [3.215, 6.22, 18.838], [10.092, 5.479, 12.368], [9.632, 4.211, 16.896], [0.212, 2.695, 18.79], [5.755, 4.702, 20.22], [1.778, 1.426, 11.836], [5.502, 9.895, 15.402], [9.758, 9.697, 14.449], [6.902, 6.983, 15.78], [4.963, 7.622, 17.149], [9.966, 2.678, 16.002], [5.744, 5.129, 14.364], [1.114, 7.525, 15.975], [9.672, 1.061, 16.898], [0.196, 9.583, 16.341], [5.166, 4.931, 17.151], [1.414, 5.261, 14.179], [1.114, 2.625, 15.302], [2.583, 7.916, 13.086], [5.334, 6.175, 15.896]]}, "notes_on_the_results": {"known_limit": "Where our DFT code holds a lanthanide's 4f shell in the core, it uses pslibrary's PAW files with an added f projector. That projector was set by agreement with VASP, so a repeat in VASP isn't wholly independent. "}, "run_times": ["melt and quench of 2 cells with the learned potential PET-MAD, 64 runs (170 atoms): 2,266 to 6,085 s each on 4 vCPUs (AMD EPYC, Intel Xeon).", "r²SCAN relaxation in our DFT code, 127 runs (170 atoms): 151 to 2,371 s each on 16 vCPUs (AMD EPYC, Intel Xeon).", "HSE06 single point in our DFT code, 4 runs (170 atoms): 523 to 592 s each on 16 vCPUs (AMD EPYC)."]}